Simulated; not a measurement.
{"formula": "Mg2Rh3Ge", "space_group": "P-3m1", "property": "plasma frequency and Fermi velocity", "method": {"name": "r²SCAN", "program": "The DFT code and BoltzTraP2 26.3.1", "known_error": "In our tests on 28 metals, its plasma frequencies missed the measured ones by 13% in the median and were mostly too high, most of all in the magnets Fe and FeSn, at 1.7 and 2.6 times the measured."}, "notes": ["BoltzTraP2 interpolated the bands from 238 irreducible k-points. The sums over the Fermi surface are at 300 K, without spin–orbit coupling. The plasma frequency is Drude's, unscreened. All electrons are taken to have one mean free path λ, which isn't calculated. Correlations that make electrons heavier are left out."], "structure": {"cell": {"a": 4.307, "c": 5.247}, "sites": [["Mg", "2d", "1/3", "2/3", 0.1565], ["Rh", "1a", 0, 0, 0], ["Rh", "2d", "1/3", "2/3", 0.652], ["Ge", "1b", 0, 0, 0.5]], "relaxed_in": "r²SCAN", "starting_structure": "a calculated one from the Open Quantum Materials Database"}, "values": {"plasma_frequency_eV": 4.62, "rms_fermi_velocity_1e5_m_per_s": 7.16, "resistivity_times_mean_free_path_1e-16_ohm_m2": 17.5, "lowest_plasma_frequency_eV": 3.88, "highest_plasma_frequency_eV": 4.95, "resistivity_times_mean_free_path_along_best_axis_1e-16_ohm_m2": 15.7, "resistivity_times_mean_free_path_along_worst_axis_1e-16_ohm_m2": 22.8}, "ground_state": {"method": "r²SCAN", "program": "dft", "energy_above_hull_meV_per_atom": 0, "magnetic_order": "none"}, "notes_on_the_results": {"notes": ["The plasma frequency is 4.95 eV in the ab plane and 3.88 along c, with a root mean square of 4.62. On their own k-mesh, these sums have 0.22 states per eV and atom at the Fermi level.", "The resistivity times λ is 15.7 × 10⁻¹⁶ Ω m² in the ab plane and 22.8 along c, with a harmonic mean of 17.5."]}, "run_times": {"this_property": ["r²SCAN single point with band energies, 3 runs (6 atoms, 486 k-points): from 12 s (bands at 238 k-points) to 17 s (bands at 320 k-points) on 4 vCPUs (AMD EPYC), summing to 42 s.", "BoltzTraP2, band interpolation and Boltzmann transport, 2 runs (6 atoms, 4 bands): 10 s (101 irreducible k-points) and 10 s (238 irreducible k-points) on 4 vCPUs (AMD EPYC).", "Together these used 4.1 vCPU-minutes."]}}